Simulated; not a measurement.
{"formula": "AgCuF3", "space_group": "P-1", "property": "vacancy", "of": {"defect": "F vacancy", "site": ["F", "2i", 0.1866, 0.2673, 0.9648], "charge": 0}, "method": {"name": "r²SCAN supercell, relaxed in a fixed cell", "program": "dft", "known_error": "In 25 pure metals the vacancy's energy was 0.3 eV from the measured one on average and up to 1.1 eV off, and five vacancies other than O's in compounds with a gap were 0.2 to 1.1 eV too low; no alloy or metallic compound was checked, and of magnetic compounds only two oxides, whose O vacancies were 0.3 and 0.9 eV too high."}, "notes": ["It is in an antiferromagnetic supercell of 80 atoms that repeats every 11.0 Å.", "In the compound the chemical potential of F is at most its element's, and wherever it is lower, the vacancy costs less by as much.", "Only the neutral defect was calculated, though in a crystal with a gap a charged one may cost less.", "An element's sites are numbered in the order in which the structure lists them.", "The remaining notes are on the crystal's structure and ground state.", "r²SCAN can choose the wrong magnetic order, or give one to a crystal that really has none."], "caution": "Some of these results are doubtful; see the notes after them.", "values": {"formation_energy_with_its_atom_put_in_its_element_eV": 3.58, "the_same_with_no_atom_moved_eV": 3.96, "element_as": "F₂ molecules", "change_of_net_moment_muB": 1.0}, "structure": {"cell": {"a": 5.555, "b": 5.553, "c": 8.08, "alpha": 89.14, "beta": 89.39, "gamma": 85.64}, "sites": [["Ag", "2i", 0.0338, 0.503, 0.2502], ["Ag", "2i", 0.4649, 0.0121, 0.7503], ["Cu", "1a", 0, 0, 0], ["Cu", "1b", 0, 0, 0.5], ["Cu", "1e", 0.5, 0.5, 0], ["Cu", "1h", 0.5, 0.5, 0.5], ["F", "2i", 0.0268, 0.9228, 0.7276], ["F", "2i", 0.1866, 0.2673, 0.9648], ["F", "2i", 0.2336, 0.3127, 0.5354], ["F", "2i", 0.2858, 0.7868, 0.4514], ["F", "2i", 0.2922, 0.7917, 0.0443], ["F", "2i", 0.4946, 0.4202, 0.2278]], "relaxed_in": "r²SCAN", "starting_structure": "a calculated one from the Materials Project"}, "ground_state": {"method": "r²SCAN", "program": "dft", "energy_above_hull_meV_per_atom": 0, "magnetic_order": "antiferromagnetic"}, "notes_on_the_results": {"notes": ["Those differ slightly, which adds to the error of any difference between the runs, and can by itself fail a check.", "Of the sites that DFT relaxed, the cheapest is F2.", "Relaxing moves the nearest atoms: 2 Cu by between 0.03 Å inwards and 0.07 Å outwards.", "The crystal's gap in r²SCAN is 1.34 eV, and the vacancy leaves 1.0 electrons in it, about 0.5 eV above the valence band, and 1.0 electrons in levels about 0.2 eV under the conduction band. Further filled levels lie up to about 0.2 eV above the valence band. In so small a cell, the vacancy's energy can lie 0.5 eV from a lone one's.", "A learned potential (PET-OMat) gave DFT its first guesses, and found no other low minimum by pushing the atoms around this vacancy. Also relaxed: F1, at the same energy (its largest move is F's 0.28 Å and its highest filled level lies about 1.0 eV above the valence band); F3, 0.01 eV higher (its largest move is F's 0.33 Å and its highest filled level lies about 1.1 eV above the valence band); F6, 0.02 eV higher (its largest move is Ag's 0.31 Å and its highest filled level lies about 1.0 eV above the valence band); F4, 0.08 eV higher; F5, 0.09 eV higher.", "The remaining notes are on the crystal's structure and ground state.", "Without a U, the gap in r²SCAN of a compound with moments on an open d shell can be several times too narrow."]}, "run_times": {"this_property": ["The learned potential PET-OMat, relaxations of a supercell with a vacancy (79 atoms, 6 defect positions): 2.6 min on 16 vCPUs (AMD EPYC).", "r²SCAN relaxation in a fixed cell, 10 runs (8 k-points, spin-polarised): from 70 s (80 atoms, 5 steps) to 2.4 min (79 atoms, 8 steps) on 16 vCPUs (AMD EPYC), summing to 19 min.", "r²SCAN single point, 22 runs (spin-polarised): from 17 s (40 atoms, 16 k-points) to 3.0 min (79 atoms, 3×3×3 k-mesh) on 16 vCPUs (AMD EPYC), summing to 31 min.", "r²SCAN single point (79 atoms, 8 k-points, spin-polarised): 3.5 min on 16 vCPUs (AMD EPYC).", "Together these used 15 vCPU-hours.", "Its runs, timed or not, include those on the perfect crystal, but not any shared ones behind its element's energy."]}}